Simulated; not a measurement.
{"formula": "AgV2O6", "space_group": "P-1", "property": "effective masses", "method": {"name": "r²SCAN without spin–orbit coupling or phonons, as the bare bands' conductivity masses, averaged over each edge's carriers at 300 K", "program": "The DFT code and BoltzTraP2 26.3.1", "known_error": "We have no test on magnets, whose masses depend strongly on the functional."}, "notes": ["A carrier's mass is the harmonic mean over directions.", "The distance to the next band is the least at one k-point, among the states within 0.1 eV of the edge.", "The moments are held in their order, which a real crystal may have lost at 300 K. Another order, even of nearly the same energy, can halve or double a heavy mass.", "The remaining notes are on the crystal's structure and ground state.", "r²SCAN can choose the wrong magnetic order, or give one to a crystal that really has none."], "caution": "Some of these results are doubtful; see the notes after them.", "structure": {"cell": {"a": 3.588, "b": 4.985, "c": 6.677, "alpha": 69.18, "beta": 87.1, "gamma": 69.72}, "sites": [["Ag", "1a", 0, 0, 0], ["V", "2i", 0.1712, 0.6275, 0.6398], ["O", "2i", 0.0142, 0.9533, 0.6991], ["O", "2i", 0.3109, 0.3908, 0.4337], ["O", "2i", 0.2815, 0.3469, 0.8779]], "relaxed_in": "r²SCAN", "starting_structure": "a calculated one, made by putting other elements into a structure from the Materials Project or the Crystallography Open Database and relaxing it with the learned potential PET-OMat"}, "values": {"electron_mass_mₑ": 2.1, "electron_masses_by_direction_mₑ": {"at 5° from [01−1]": 0.92, "at 26° from b": 4.0, "at 15° from a": 15}, "electron_density_of_states_mass_mₑ": 5.4, "effective_density_of_conduction_states_at_300_K_per_cm3": 3.2e+20, "distance_to_the_next_conduction_band_of_its_spin_eV": 1.64, "hole_mass_mₑ": 1.4, "hole_masses_by_direction_mₑ": {"at 17° from c": 0.56, "at 17° from the normal to the ac plane": 3.8, "at 6° from a": 8.6}, "hole_density_of_states_mass_mₑ": 4.2, "effective_density_of_valence_states_at_300_K_per_cm3": 2.1e+20, "distance_to_the_next_valence_band_of_its_spin_eV": 0.5}, "ground_state": {"method": "r²SCAN", "program": "dft", "energy_above_hull_meV_per_atom": 17, "magnetic_order": "antiferromagnetic"}, "notes_on_the_results": {"notes": ["The gap of these bands, 0.36 eV, is well under HSE06's, 1.62, so their edges may be other states than the real ones, or have other shapes.", "The magnetic cell is twice as large as the crystal's primitive cell. That folds the bands, so the next band can be the same one, brought from another wavevector.", "The remaining notes are on the crystal's structure and ground state.", "The crystal's relaxation moved far from the starting structure.", "Without a U, the gap in r²SCAN of a compound with moments on an open d shell can be several times too narrow."]}, "run_times": {"this_property": ["r²SCAN single point with band energies, 6 runs (18 atoms, 480 k-points, spin-polarised): from 33 s (bands at 2 k-points) to 56 s (bands at 320 k-points) on 16 vCPUs (AMD EPYC), summing to 5.0 min.", "BoltzTraP2, band interpolation and Boltzmann transport (18 atoms, 4 bands, 668 irreducible k-points): 10 s on 4 vCPUs (Intel Xeon).", "Together these used 80 vCPU-minutes."]}}